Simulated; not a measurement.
{"formula": "Sr2MgOsO6", "space_group": "I4/m", "property": "magnetic ordering temperature, exchange couplings and magnons", "method": {"name": "r²SCAN linear response, with a classical Monte Carlo", "program": "The DFT code and UppASD 6.0.2"}, "notes": ["These values belong to the calculated collinear order, which may well not be the real one, and another order would have others.", "The spins are turned slightly, with all the electrons free to relax, and the energy is mapped on E = −Σ J e·e over pairs of unit vectors, so a positive J favours parallel spins.", "The Curie–Weiss temperature is much rougher than an ordering temperature, and can have the wrong sign where couplings compete.", "A coupling's neighbours are the number of such pairs that an atom of its first site has, on average.", "An element's sites are numbered as they come in the structure.", "The values leave out spin–orbit coupling.", "The remaining notes are on the crystal's structure and ground state.", "Without a U, r²SCAN can turn an insulating oxide or halide with moments into a metal.", "The magnetic orders were compared without spin–orbit coupling, which is strong on Os, and can change which is lowest.", "r²SCAN can give a metal moments that are too large, or that the real one lacks, and can choose the wrong order."], "caution": "Some of these results are doubtful; see the notes after them.", "structure": {"cell": {"a": 5.548, "c": 7.934}, "sites": [["Sr", "4d", 0, 0.5, 0.25], ["Mg", "2a", 0, 0, 0], ["Os", "2b", 0, 0, 0.5], ["O", "4e", 0, 0, 0.258], ["O", "8h", 0.2286, 0.2873, 0]], "relaxed_in": "r²SCAN", "starting_structure": "a calculated one from the Materials Project"}, "values": {"curie_temperature_K": 175, "mean_field_temperature_K": 265, "curie_weiss_temperature_K": 265, "model_keeps_the_order": true, "magnon_bandwidth_meV": 121, "spin_wave_stiffness_meV_Å2": 168, "exchange_stiffness_pJ_per_m": 1.1, "mean_spins_with_what_they_induce_μB": {"Os": 2.0}, "chief_couplings": [{"pair": "Os–Os", "distance_Å": 5.55, "neighbours": 4, "J_meV": 8.2}, {"pair": "Os–Os", "distance_Å": 5.58, "neighbours": 8, "J_meV": 7.8}, {"pair": "Os–Os", "distance_Å": 7.85, "neighbours": 4, "J_meV": -3.0}, {"pair": "Os–Os", "distance_Å": 7.93, "neighbours": 2, "J_meV": -3.4}, {"pair": "Os–Os", "distance_Å": 9.63, "neighbours": 16, "J_meV": -0.23}, {"pair": "Os–Os", "distance_Å": 11.16, "neighbours": 8, "J_meV": -0.44}]}, "measured": ["The measured magnetic order is antiferromagnetic, at low temperature (quoted by Wakabayashi et al., Nature Communications, 2019).", "The measured Néel temperature is 110 K (quoted by Wakabayashi et al., Nature Communications, 2019).", "A real order can be non-collinear, or repeat over a longer distance than any of the few arrangements that are calculated."], "ground_state": {"method": "r²SCAN", "program": "dft", "energy_above_hull_meV_per_atom": 0, "magnetic_order": "ferromagnetic"}, "notes_on_the_results": {"notes": ["An oxide or a halide without a gap is often a false metal, whose couplings can be far from the real crystal's.", "In this calculation it is a metal. The moment on O1 (0.10 μB) counts as induced, and not as a spin. Induced moments are by Hirshfeld's partitioning.", "All of one atom's couplings add up to: Os +68.4 meV. The model fades them out between 12 and 24 Å, and each sum is of the faded ones, though the chief couplings are given whole.", "In the model this order is stable against every small turn, so no spiral, canting or other order lies lower.", "The magnons are from linear spin-wave theory without anisotropy. Their stiffness is the geometric mean of three principal values that run from 140 to 180 meV Å². The higher magnons would be broadened by the electrons' spin flips.", "The response is on a k-mesh of 729 points, with a smearing of 0.1 eV.", "A metal's distant couplings converge slowly. In our test on 142 metals of up to 16 atoms, by the force theorem, a k-mesh 1.5 times as fine, with the couplings faded out by 36 Å, changed the mean-field temperature by a median 1%. It changed those stiffnesses and magnon speeds that we would give as values by a median 3%, and one in ten by over 14%, and it reversed the order's stability against small turns in 9 of the metals.", "The remaining notes are on the crystal's structure and ground state.", "The Os ions lie on a symmetry axis and, by a rough count from the net moment, may have their d level partly filled. Uniform strains that split it led to no clearly lower state, but no run started from a Jahn–Teller distortion that alternates from ion to ion. So r²SCAN could have missed a gap that needs such a distortion, or an order of the orbitals or charges."]}, "run_times": {"this_property": ["r²SCAN single point (10 atoms, 5×5×5 k-mesh, spin-polarised, light settings): 7 s on 4 vCPUs (AMD EPYC).", "r²SCAN single point with exchange couplings (10 atoms, 9×9×9 k-mesh, spin-polarised): 6.0 min on 4 vCPUs (Intel Xeon).", "UppASD, classical Heisenberg Monte Carlo temperature scan with the model's ground state and spin waves (1 spin and 229 couplings per cell, supercells of some thousands of spins): 4.3 min on 2 vCPUs (AMD EPYC).", "Together these used 33 vCPU-minutes."]}}